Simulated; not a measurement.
{"formula": "Pd2InTe3", "space_group": "P-3m1", "property": "plasma frequency and Fermi velocity", "method": {"name": "r²SCAN+rVV10", "program": "The DFT code and BoltzTraP2 26.3.1", "known_error": "In our tests on 28 metals, its plasma frequencies missed the measured ones by 13% in the median and were mostly too high, most of all in the magnets Fe and FeSn, at 1.7 and 2.6 times the measured."}, "notes": ["BoltzTraP2 interpolated the bands from 1539 irreducible k-points. The sums over the Fermi surface are at 300 K, without spin–orbit coupling. The plasma frequency is Drude's, unscreened. All electrons are taken to have one mean free path λ, which isn't calculated. Correlations that make electrons heavier are left out."], "values": {"plasma_frequency_eV": 3.51, "rms_fermi_velocity_1e5_m_per_s": 5.29, "resistivity_times_mean_free_path_1e-16_ohm_m2": 23.2, "lowest_plasma_frequency_eV": 3.02, "highest_plasma_frequency_eV": 3.73, "resistivity_times_mean_free_path_along_best_axis_1e-16_ohm_m2": 21.3, "resistivity_times_mean_free_path_along_worst_axis_1e-16_ohm_m2": 28.1}, "structure": {"cell": {"a": 7.983, "c": 5.331}, "sites": [["Pd", "1a", 0, 0, 0], ["Pd", "3e", 0.5, 0, 0], ["In", "2d", "1/3", "2/3", 0.3077], ["Te", "6i", 0.1709, 0.8291, 0.7444]], "relaxed_in": "r²SCAN+rVV10", "starting_structure": "a calculated one from the Open Quantum Materials Database"}, "ground_state": {"method": "r²SCAN+rVV10", "program": "dft", "energy_above_hull_meV_per_atom": 8, "magnetic_order": "none"}, "notes_on_the_results": {"notes": ["The plasma frequency is 3.73 eV in the ab plane and 3.02 along c, with a root mean square of 3.51. On their own k-mesh, these sums have 0.41 states per eV and atom at the Fermi level.", "The resistivity times λ is 21.3 × 10⁻¹⁶ Ω m² in the ab plane and 28.1 along c, with a harmonic mean of 23.2."]}, "run_times": {"this_property": ["r²SCAN+rVV10 single point with band energies, 10 runs (12 atoms, 180 k-points): from 10 s (bands at 37 k-points) to 48 s (bands at 770 k-points) on 16 vCPUs (AMD EPYC), summing to 5.6 min.", "BoltzTraP2, band interpolation and Boltzmann transport, 5 runs (12 atoms, 4 bands): from 4 s (37 irreducible k-points) to 16 s (1,539 irreducible k-points) on 4 vCPUs (AMD EPYC), summing to 36 s.", "Together these used 92 vCPU-minutes."]}}